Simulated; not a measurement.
{"formula": "C3H2K2O5", "space_group": "P2_1/c", "property": "relaxed structure and formation energy", "method": {"name": "r²SCAN+rVV10", "program": "dft", "known_error": "On molecular and organic crystals with hydrogen in our tests, none with a Hubbard U, it put 14 formation energies 0.1 eV per atom below their measured enthalpies, and made volumes 5% too small, on average. Its competing phases and elements may have used any of our builds. Put on one zero, their energies agreed within 0.13 meV per atom in nine of ten, but about one magnetic run in fifty ended in another state."}, "notes": ["The hull is built from a list of measured and predicted phases of these elements, in the same method. Most of those were relaxed by a learned potential and then loosely by DFT, which in a few left the potential's cell as it was.", "An organic compound can lie far above the hull and still keep, since its bonds change only over high barriers.", "The groups are judged by their atoms' distances, and leave out bonds to metals.", "A label such as K1 counts that element's sites, in the structure's order.", "The formation energy is relative to bcc K, H₂ molecules, graphite and O₂ molecules.", "Our list of phases has no other structure of this formula, so none was compared.", "The gap in r²SCAN+rVV10 is typically 20 to 30% too narrow, by our tests."], "structure": {"cell": {"a": 6.854, "b": 7.747, "c": 12.06, "beta": 109}, "sites": [["K", "4e", 0.0383, 0.0426, 0.2425], ["K", "4e", 0.2783, 0.1085, 0.5568], ["H", "4e", 0.3633, 0.5773, 0.4742], ["H", "4e", 0.4415, 0.0519, 0.1847], ["C", "4e", 0.1545, 0.7265, 0.5324], ["C", "4e", 0.3411, 0.6058, 0.5584], ["C", "4e", 0.4626, 0.2001, 0.8641], ["O", "4e", 0.0669, 0.7411, 0.6087], ["O", "4e", 0.1082, 0.6919, 0.9367], ["O", "4e", 0.3175, 0.0487, 0.1153], ["O", "4e", 0.3421, 0.1086, 0.7848], ["O", "4e", 0.4374, 0.1447, 0.3847]], "relaxed_in": "r²SCAN+rVV10", "before_relaxation": {"source": "a measured one from the Crystallography Open Database", "space_group": "P2_1/c", "cell": {"a": 6.933, "b": 7.826, "c": 12.29, "beta": 109.13}, "sites": [["K", "4e", 0.0384, 0.0405, 0.2435], ["K", "4e", 0.2799, 0.1125, 0.5579], ["H", "4e", 0.362, 0.588, 0.495], ["H", "4e", 0.41, 0.046, 0.165], ["C", "4e", 0.1592, 0.7281, 0.5362], ["C", "4e", 0.3451, 0.6104, 0.5627], ["C", "4e", 0.4612, 0.2031, 0.8626], ["O", "4e", 0.0749, 0.7446, 0.6111], ["O", "4e", 0.1096, 0.6955, 0.9409], ["O", "4e", 0.3194, 0.0429, 0.118], ["O", "4e", 0.3406, 0.1159, 0.7844], ["O", "4e", 0.4368, 0.1448, 0.3852]]}}, "values": {"formation_energy_eV_per_atom": -1.343, "energy_above_hull_meV_per_atom": 117, "cohesive_energy_eV_per_atom": 5.0, "band_gap_eV": 5.3, "gap_is_direct": false, "least_direct_gap_eV": 5.34, "density_g_per_cm3": 2.15, "volume_Å3_per_atom": 12.61, "magnetic_order": "none", "covalent_groups_of_non_metals_per_formula_unit": {"C3H2O5": 1}, "dimensions_of_bonding": 3, "is_polar": false, "nearest_neighbours_Å": {"H–O": 0.98, "H–C": 1.1, "C–O": 1.25, "K–O": 2.64}, "neighbours": {"K1": "7 O at 2.72 to 2.92 Å [1 more O at 3.35 Å]", "K2": "7 O at 2.64 to 2.80 Å [1 more O at 3.34 Å]", "H1": "1 C at 1.10 Å", "H2": "1 O at 0.98 Å, facing 1 O at 1.88 Å (O–H···O 124°)", "C1 and C3": "2 O at 1.25 to 1.26 Å (126° apart) and 1 C at 1.53 to 1.55 Å", "C2": "1 H at 1.10 Å, 1 O at 1.41 Å and 2 C at 1.53 and 1.55 Å", "O1 and O5": "1 C at 1.25 to 1.26 Å and 3 K at 2.66 to 2.83 Å", "O2": "1 C at 1.26 Å and 4 K at 2.75 to 2.92 Å", "O3": "1 H at 0.98 Å, 1 C at 1.41 Å and 2 K at 2.74 and 2.82 Å", "O4": "1 C at 1.26 Å and 2 K at 2.64 and 2.78 Å"}, "shortest_distances_of_other_pairs_Å": {"K–C": 3.07, "K–K": 3.64}, "lowest_mixture_of_other_formulas": [{"formula": "KHCO3", "space_group": "P-1", "share_of_atoms": 0.5, "formation_energy_eV_per_atom": -1.664, "structure_is_from": "the Materials Project"}, {"formula": "K4(CO3)2·3H2O", "space_group": "C2/c", "share_of_atoms": 0.292, "formation_energy_eV_per_atom": -1.595, "structure_is_from": "the Materials Project"}, {"formula": "C", "share_of_atoms": 0.125}, {"formula": "K2CO3", "space_group": "P2_1/c", "share_of_atoms": 0.083, "formation_energy_eV_per_atom": -1.955, "structure_is_from": "the Materials Project"}], "energy_above_that_mixture_meV_per_atom": 117}, "measured": ["Measured at 295 K: a = 6.933 Å, b = 7.826 Å, c = 12.290 Å and β = 109.13° (Taka and Kashino, Acta Crystallographica C, 1998; COD 2007576). The relaxed volume is 3.9% smaller. In the measured cell, the relaxed fractional coordinates put every atom but H within 0.07 Å of its measured place, and every H within 0.28 Å. A measured place of H is often rough, above all where it was found with X-rays, which hardly see H and put it too near the atom that it is bonded to.", "Measured: volume 13.12 Å³/atom (295 K, diffraction)."], "notes_on_the_results": {"notes": ["DFT reaches this structure both by itself and after a learned potential has taken the relaxation's first steps. No distortion of lower symmetry was looked for, except any that an order of spins or orbitals brings, so the crystal may be unstable against one.", "The relaxed crystal is itself among the listed phases, and the Materials Project or the COD lists a sample in its space group.", "No moments survive from a start with parallel spins.", "The band gap is indirect, from the zone-boundary point k = (0, 0.5, 0) to the zone-boundary point k = (0.5, 0, 0). The least direct gap lies at the zone-boundary point k = (0.5, 0, 0). Here k is in the reciprocal axes of the conventional cell."]}, "run_times": {"relaxation_and_ground_state": ["The learned potential PET-MAD, first guess at the structure, which DFT may not use (48 atoms): 25 s on 4 vCPUs (Intel Xeon).", "r²SCAN+rVV10 single point, 3 runs (48 atoms): from 15 s (16 k-points, spin-polarised) to 19 s (72 k-points) on 16 vCPUs (AMD EPYC), summing to 50 s.", "r²SCAN+rVV10 relaxation, 2 runs (48 atoms): 22 s (12 k-points, 11 steps) and 23 s (16 k-points, 9 steps) on 16 vCPUs (AMD EPYC).", "r²SCAN+rVV10 single point with band energies, 2 runs (48 atoms, 16 k-points): 16 s (bands at 33 k-points) and 26 s (bands at 69 k-points) on 16 vCPUs (AMD EPYC).", "Together these used 38 vCPU-minutes."]}}